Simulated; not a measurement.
{"formula": "RbMnVI6", "space_group": "C2", "property": "relaxed structure and formation energy", "method": {"name": "r²SCAN+U+rVV10 (U = 1.7 eV on Mn and 1 eV on V)", "program": "our DFT code", "known_error": "On oxides and halides with a U in our tests, it missed measured formation enthalpies by 0.03 eV per atom and volumes by 2% on average. Its competing phases and elements may have used any of our builds. Put on one zero, their energies agreed within 0.13 meV per atom in nine of ten, but about one magnetic run in fifty ended in another state."}, "notes": ["A learned potential took the relaxation's first steps, and DFT finished it. No distortion of lower symmetry was looked for, except any that an order of spins or orbitals brings, so the crystal may be unstable against one.", "The values with spin–orbit coupling rest on a further run, with no atom moved and the spins started along c. All the others leave it out. In our tests on six compounds, our DFT code and VASP differed by 0.01 eV per atom on average in the coupling's effect on the formation energy.", "The hull is built from a list of measured and predicted phases of these elements, in the same method. Most of those were relaxed by a learned potential and then loosely by DFT, which in a few left the potential's cell as it was.", "The energies of the metals with a U, and of O₂, F₂ and Cl₂, each have a shift that is fitted to measured formation enthalpies.", "A label such as I1 counts that element's sites, in the structure's order.", "The formation energy is relative to bcc Rb, Mn's fitted energy, V's fitted energy and solid I₂.", "Our list of phases has no other structure of this formula, so none was compared.", "In our tests on five chlorides and bromides, the gap in r²SCAN with a U was up to 1.5 eV too narrow.", "With spin–orbit coupling a gap in r²SCAN+U+rVV10 is usually too narrow, so it needn't be nearer the real one than the gap without.", "r²SCAN+U+rVV10 can choose the wrong magnetic order, or give one to a crystal that really has none.", "With a U, an order of the d orbitals can distort a crystal far more than it really does."], "caution": "Some of these results are doubtful; see the notes after them.", "values": {"formation_energy_eV_per_atom": -0.879, "energy_above_hull_meV_per_atom": 54, "band_gap_eV": 0.73, "gap_is_direct": false, "least_direct_gap_eV": 0.83, "density_g_per_cm3": 4.28, "volume_Å3_per_atom": 41.08, "magnetic_order": "ferromagnetic", "kind_of_order_is_decided_in_this_method": false, "net_moment_μB_per_formula_unit": 7.0, "formation_energy_with_spin_orbit_eV_per_atom": -0.864, "band_gap_with_spin_orbit_eV": 0.57, "dimensions_of_bonding": 3, "is_polar": true, "nearest_neighbours_Å": {"V–I": 2.76, "Mn–I": 2.88, "Rb–I": 3.57}, "neighbours": {"Rb": "6 I (4 at 3.57 and 2 at 3.59 Å) [RbI₆ octahedron, angles 82 to 100°]", "Mn": "6 I (2 at 2.88, 2 at 2.90 and 2 at 2.91 Å) [MnI₆ octahedron, angles 81 to 97°]", "V": "6 I (2 at 2.76 and 4 at 2.80 Å) [VI₆ octahedron, angles 84 to 98°]", "I1": "1 V at 2.80 Å, 1 Mn at 2.90 Å (V–I–Mn 97°) and 1 Rb at 3.57 Å", "I2": "1 V at 2.76 Å, 1 Mn at 2.91 Å (V–I–Mn 96°) and 1 Rb at 3.59 Å", "I3": "1 V at 2.80 Å, 1 Mn at 2.88 Å (V–I–Mn 96°) and 1 Rb at 3.57 Å"}, "lowest_mixture_of_other_formulas": [{"formula": "MnV2I6", "space_group": "C2/m", "share_of_atoms": 0.5, "formation_energy_eV_per_atom": -0.799, "structure_is_from": "Alexandria"}, {"formula": "RbI3", "space_group": "Pnma", "share_of_atoms": 0.222, "formation_energy_eV_per_atom": -0.905, "structure_is_from": "the Materials Project"}, {"formula": "Rb2MnI4", "space_group": "P2_1", "share_of_atoms": 0.194, "formation_energy_eV_per_atom": -1.347, "structure_is_by_analogy": true}, {"formula": "MnI2", "space_group": "P-3m1", "share_of_atoms": 0.083, "formation_energy_eV_per_atom": -0.848, "structure_is_from": "the Materials Project"}], "energy_above_that_mixture_meV_per_atom": 54}, "structure": {"cell": {"a": 7.357, "b": 12.707, "c": 7.911, "beta": 90.6}, "sites": [["Rb", "2a", 0, 0, 0], ["Mn", "2b", 0, 0.3317, 0.5], ["V", "2b", 0, 0.6687, 0.5], ["I", "4c", 0.1277, 0.5051, 0.7067], ["I", "4c", 0.1767, 0.8118, 0.7061], ["I", "4c", 0.1929, 0.1807, 0.706]], "relaxed_in": "r²SCAN+U+rVV10 (U = 1.7 eV on Mn and 1 eV on V)", "before_relaxation": {"source": "a calculated one from the Alexandria database", "space_group": "P312", "cell": {"a": 7.37, "c": 8.312}, "sites": [["Rb", "1a", 0, 0, 0], ["Mn", "1d", "1/3", "2/3", 0.5], ["V", "1f", "2/3", "1/3", 0.5], ["I", "6l", 0.3742, 0.0096, 0.3068]]}}, "notes_on_the_results": {"notes": ["Another state ties with parallel spins, which are shown by convention.", "The crystal's relaxation began in space group P312 with 9 atoms in the primitive cell, and didn't keep that symmetry.", "Through its 6 I, Mn shares edges with 3 V. Through its 6 I, V shares edges with 3 Mn. That count leaves out Rb.", "The magnetic order is undecided, since the lowest states are too close to rank with confidence.", "Occupations of the d shells' natural orbitals, out of 1 for each spin, with U = 1.7 eV on Mn and 1 eV on V: Mn, majority 1.00 × 5 and minority 0.11 × 2, 0.02 × 3; V, majority 0.99 × 2, 0.39, 0.33, 0.17 and minority 0.24, 0.23, 0.08, 0.05 × 2.", "The electrons with a U may settle in several states, and this is the lowest that a search found in this cell. The orbitals with a U have less symmetry than the starting structure, and the atoms were free to follow.", "The band gap is indirect, from the zone-boundary point k = (0, 0, 0.5) to the zone-boundary point k = (0, 1, 0). Both edges of the gap belong to the majority spin. The least direct gap within one spin lies at the zone-boundary point k = (0, 0, 0.5). Here k is in the reciprocal axes of the conventional cell."]}, "run_times": {"relaxation_and_ground_state": ["The learned potential PET-OMat, first guess at the structure, which DFT may not use (9 atoms): 9 s on 4 vCPUs (Intel Xeon).", "Our DFT code, r²SCAN+U+rVV10 single point (9 atoms, 48 k-points, spin-polarised): 83 s on 4 vCPUs (Intel Xeon).", "Our DFT code, r²SCAN+U+rVV10 search for the lowest filling of the orbitals, 3 runs (9 atoms, spin-polarised, light settings): from 60 s to 9.6 min (both of those: 8 k-points) on 4 vCPUs (Intel Xeon), summing to 17 min.", "Our DFT code, r²SCAN+U+rVV10 single point, 9 runs (9 atoms, spin-polarised): from 24 s (16 k-points, light settings) to 88 s (48 k-points) on 4 vCPUs (Intel Xeon), summing to 8.4 min.", "Our DFT code, r²SCAN+U+rVV10 single point, 15 runs (spin-polarised): from 14 s (9 atoms, 4×4×4 k-mesh, light settings) to 76 s (36 atoms, 16 k-points, light settings) on 16 vCPUs (Intel Xeon), summing to 8.5 min.", "Our DFT code, r²SCAN+U+rVV10 relaxation, 6 runs (spin-polarised): from 43 s (9 atoms, 108 k-points, 2 steps) to 3.5 min (18 atoms, 54 k-points, 2 steps) on 16 vCPUs (Intel Xeon), summing to 9.9 min.", "Our DFT code, r²SCAN+U+rVV10 single point with band energies, 3 runs (9 atoms, spin-polarised): from 22 s (32 k-points, bands at 13 k-points) to 62 s (108 k-points, bands at 112 k-points) on 16 vCPUs (Intel Xeon), summing to 1.8 min.", "Our DFT code, r²SCAN+U+rVV10+SOC single point with band energies, 2 runs (9 atoms, 32 k-points): 60 s (bands at 13 k-points) and 3.1 min (with a search for the band edges over many further k-points) on 16 vCPUs (Intel Xeon).", "Together these used 8.3 vCPU-hours."]}}